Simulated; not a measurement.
{"formula": "Pb2SnO4", "space_group": "P4_2/mbc", "property": "elastic stiffness", "method": {"name": "r²SCAN, from the stresses under strains of about 1% with the atoms relaxed, at 0 K", "program": "dft", "known_error": "In our tests of r²SCAN on semiconductors and insulators without moments, the bulk modulus was typically 6% from the measured one (167 crystals), and the shear modulus 4%, mostly too high (57)."}, "notes": ["The constants are the independent ones, in Voigt's notation, with x along a and y in the plane of a and b.", "The first three moduli are a polycrystal's, as Hill's means of Reuss's and Voigt's bounds, and they give the sound speeds and the Debye temperature. The hydrostatic bulk modulus is a single crystal's, in the limit of zero pressure. The minimum conductivity is Cahill's estimate of what vibrations alone would carry in the same solid fully disordered, at high temperature, and isn't the crystal's.", "An elastically stable crystal can still have unstable vibrations.", "The values leave out spin–orbit coupling.", "The remaining notes are on the crystal's structure and ground state.", "The gap in r²SCAN is typically 20 to 30% too narrow, by our tests.", "With spin–orbit coupling a gap in r²SCAN is usually too narrow, so it needn't be nearer the real one than the gap without."], "caution": "Some of these results are doubtful; see the notes after them.", "structure": {"cell": {"a": 8.807, "c": 6.347}, "sites": [["Pb", "8h", 0.1431, 0.1617, 0], ["Sn", "4d", 0, 0.5, 0.25], ["O", "8g", 0.335, 0.835, 0.25], ["O", "8h", 0.0962, 0.6231, 0]], "relaxed_in": "r²SCAN", "starting_structure": "a calculated one from the Materials Project"}, "values": {"bulk_modulus_GPa": 58.0, "shear_modulus_GPa": 15.1, "young_modulus_GPa": 41.6, "poisson_ratio": 0.38, "elastically_stable": true, "elastic_constants_GPa": {"C11": 64.5, "C12": 62.0, "C13": 32.9, "C33": 147, "C44": 19.3, "C66": 36.6}, "density_g_per_cm3": 8.06, "hydrostatic_bulk_modulus_GPa": 56.8, "bulk_modulus_bounds_GPa": [56.8, 59.1], "shear_modulus_bounds_GPa": [5.2, 24.9], "universal_anisotropy_index": 19, "bulk_over_shear_modulus": 3.85, "young_moduli_along_x_y_z_GPa": [4.9, 4.9, 130], "linear_compressibilities_along_x_y_z_per_TPa": [6.94, 6.94, 3.69], "longitudinal_sound_speed_km_per_s": 3.11, "transverse_sound_speed_km_per_s": 1.37, "mean_sound_speed_km_per_s": 1.54, "debye_temperature_K": 177, "minimum_lattice_thermal_conductivity_W_per_m_K": 0.48}, "measured": ["Measured on Pb2SnO4 (orthorhombic ambient phase, Pbam): bulk modulus 36 GPa (high-pressure powder X-ray diffraction)."], "ground_state": {"method": "r²SCAN", "program": "dft", "energy_above_hull_meV_per_atom": 0, "magnetic_order": "none"}, "notes_on_the_results": {"notes": ["The crystal is so anisotropic that its polycrystal's shear modulus, and what follows from that, is only a rough guide. The stiffness against a strain in the proportions ε₁ = 1, ε₂ = −1 is so near zero that a small error could make the crystal unstable.", "The remaining notes are on the crystal's structure and ground state.", "The ground state's band edges weren't searched for again with spin–orbit coupling, so its gap with that may be too wide."]}, "run_times": {"this_property": ["r²SCAN relaxation in a fixed cell for the elastic constants, 2 runs (28 atoms, 54 k-points, 5 steps): 2.1 to 2.4 min each on 4 vCPUs (Intel Xeon).", "r²SCAN relaxation in a fixed cell for the elastic constants, 2 runs (28 atoms, 54 k-points): 3 s (2 steps) and 4 s (5 steps) on one H100 GPU.", "r²SCAN relaxation in a fixed cell for the elastic constants (28 atoms, 54 k-points, 5 steps): 29 s on 16 vCPUs (Intel Xeon).", "Together these used 26 vCPU-minutes and 7 s of an H100."]}}